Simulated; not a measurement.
{"formula": "Ba3Ga2Si3", "space_group": "Cmcm", "property": "Bader charges", "method": {"name": "r²SCAN, with Bader's analysis of the density", "program": "our DFT code", "known_error": "In our tests on over 100 crystals, our DFT code's and VASP's mean charges of an element differed by 0.01 e in the median, and by about 0.3 e at most, in perchlorates, where our DFT code's match a calculation with all the electrons."}, "notes": ["Sites are numbered by element in the order of the structure's list, and are given only where an element's atoms differ by 0.05 e or more.", "A Bader charge is not an oxidation state: in a salt it's usually smaller, and in an alloy it also counts how the atoms share the space.", "Our own script averages the atoms' charges, and gives any maximum of the density on a bond between two like atoms of a non-metal or metalloid to those atoms.", "Electrons between the atoms, as in an electride, count as an atom's unless the density has a maximum there."], "structure": {"cell": {"a": 4.314, "b": 12.512, "c": 16.48}, "sites": [["Ba", "4c", 0, 0.0072, 0.25], ["Ba", "8f", 0, 0.333, 0.0943], ["Ga", "8f", 0, 0.3799, 0.6168], ["Si", "4c", 0, 0.7219, 0.25], ["Si", "8f", 0, 0.0644, 0.0521]], "relaxed_in": "r²SCAN", "starting_structure": "a calculated one from the Alexandria database"}, "values": {"mean_charges_e": {"Ba": 1.14, "Ga": -0.45, "Si": -0.84}, "charges_of_unlike_sites_e": {"Ba1": 1.09, "Ba2": 1.17, "Si1": -1.04, "Si2": -0.74}, "mean_basin_volumes_Å3": {"Ba": 29.1, "Ga": 24.1, "Si": 29.0}}, "ground_state": {"method": "r²SCAN", "program": "our DFT code", "energy_above_hull_meV_per_atom": 98, "magnetic_order": "none"}, "run_times": {"this_property": ["Our DFT code, r²SCAN single point with Bader charges (16 atoms, 192 k-points): 12 s on 16 vCPUs (AMD EPYC)."]}}